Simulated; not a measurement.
{"what": "The least recoil energy that knocks Cl off a surface, as in sputtering and in the ion step of plasma atomic layer etching", "surface": "bare Cu(110), then modified (added Cl: 8 in the cell, or 11.2 per nm²)", "kick": "It's given to the Cl atom, along the outward normal.", "series": "Other records change the material, its ending, the modifier, its coverage, the kicked atoms or the angle.", "method": "Born–Oppenheimer molecular dynamics in plane-wave PAW DFT, with r²SCAN in VASP, a cutoff of 400 eV and no dipole correction. It has a shifted 2×2 mesh, Gaussian smearing of 0.2 eV, whose free energy it follows, and the PAW files Cl and Cu.", "search": "The kicked atoms are given one common velocity, and the rest start still, at 0 K. Velocity Verlet moves them on VASP's forces, with no thermostat and a time step that keeps each move under about 0.1 Å. As bonds stretch, the electrons are solved again from spin-polarised starts, and a lower state is taken. A trial near the threshold then goes back to about where that state became the lower. The energy that it still gains is added to the outward motion of the kicked atoms and their ligands. A trial ends once the leading atom has turned back, or has come clear, with whatever it carries, by 2.5 Å more than the covalent radii's sum and at least 4 Å, or by 0.8 Å less once it's over the whole slab and pulled by under 0.2 eV/Å. One that does neither in 1.6 ps or 700 steps, or that nears the slab's next image, counts as not leaving. One that is clear counts as leaving if it has energy to spare. That is its kinetic energy along the normal, less the binding that remains and the numerical drift of the total energy, of which a hot molecule, or one with atoms that weren't kicked, is charged only its rise's share. The binding comes from the slab and the fragment calculated apart, each neutral and as it stands. Kicks are tried until one that takes it off and one that doesn't lie within 6%. That assumes that a stronger kick never does less, which can fail where the atom runs into others or can take them with it. Where that seemed likely, a weaker kick was tried too.", "limits": "This is one site and one direction, and counts only the first flight. What leaves is taken to be neutral, and the electrons stay in their lowest state that was found. Their total spin is free to change, which a real flight may be too quick for, and would then cost more. There are no vibrations, which would spread the threshold, and no spin–orbit coupling, which would lower it for a heavy open-shell atom. It isn't the ion energy at which sputtering begins, since an ion passes on only part of its energy, and that has to be turned outwards.", "check_against_measurements": "Three thresholds in r²SCAN were checked against electron-beam damage. A threshold's largest part is the energy to free an atom, which was checked by 24 elements' cohesive energies, without zero-point or spin–orbit terms. In r²SCAN those are a mean of 0.36 eV (6%) off, and the differences between elements 0.51 eV (25%), of which 94% have the right sign. The three thresholds meet the marks that were set beforehand, but those differences miss theirs, of 20%, so a comparison between elemental solids is rough. Its bonds to other elements weren't checked.", "slab": "Cu₆₄Cl₈, over 72 Å². The slab was cut from the bulk crystal, with 8 atomic layers. The lowest 3 are held at the bulk's places. The modified layer is the lowest, in r²SCAN+rVV10 in our DFT code, of those that learned potentials proposed after 13,723 trial structures. A plasma leaves a layer that is less ordered, and often thicker. Its lattice is r²SCAN+rVV10's, from our DFT code. Its free atoms were relaxed in r²SCAN in VASP, to a largest force of 0.03 eV/Å.", "threshold_in_r²SCAN": {"eV": 4.61, "between_eV": [4.566, 4.817], "found": "where the spare energy vanishes, by interpolation", "the_Cl_leaves_just_above_it_as": "Cl", "ratio_to_the_frozen_removal_energy": 1.31}, "the_kicked_atoms": {"about": "In r²SCAN, before the kick. Bonds are judged by distance, up to 1.25 times the covalent radii's sum, but none is counted between a compound's cations, and only one for an H on a non-metal. Bader's charges scatter by about 0.1 e between like atoms.", "kicked_mass_Da": 35.5, "depth_of_the_Cl_under_the_highest_atom_Å": 0.0, "bonds_to_the_rest_Å": {"Cl–Cu": [2.17, 2.3]}, "Bader_charges_e": {"the_kicked_Cl": -0.53, "mean_of_the_atoms_that_hold_it": {"Cu": 0.52}}}, "frozen_removal_energy": {"about": "The energy to take the kicked atoms far away with every atom frozen, theirs and the slab's, as single points on the r²SCAN structure. The slab and the free atoms are each neutral, and each the lowest that a few starting spins led to. The other methods start from r²SCAN's electronic states, and only rVV10 has long-range dispersion. Nothing relaxes, so it's more than a desorption energy.", "eV": {"r²SCAN": 3.52, "r²SCAN+rVV10": 3.67, "PBEsol": 3.77, "RPBE": 3.0}, "the_methods": "agree that it costs energy", "spread_eV": 0.77, "spread_%_of_r²SCAN's": 21.8, "moments_in_r²SCAN_μB": {"free Cl": 1, "the slab that is left": 0.0}}, "trials_in_r²SCAN": [{"kick_eV": 4.566, "outcome": "Cl comes clear, but would fall back", "after_fs": 142, "steps_calculated": 50, "highest_rise_Å": 4.0, "kinetic_energy_along_the_normal_eV": 0.51, "binding_that_remains_eV": 0.53, "spare_eV": -0.08, "gained_by_changes_of_spin_state_eV": 0.02, "drift_of_the_total_energy_%_of_the_kick": 1.3}, {"kick_eV": 4.817, "outcome": "Cl leaves", "after_fs": 117, "steps_calculated": 46, "highest_rise_Å": 3.84, "kinetic_energy_along_the_normal_eV": 0.96, "binding_that_remains_eV": 0.52, "spare_eV": 0.37, "gained_by_changes_of_spin_state_eV": 0.01, "drift_of_the_total_energy_%_of_the_kick": 1.4}, {"kick_eV": 5.228, "outcome": "Cl leaves", "after_fs": 96, "steps_calculated": 42, "highest_rise_Å": 3.6, "kinetic_energy_along_the_normal_eV": 1.43, "binding_that_remains_eV": 0.53, "spare_eV": 1.0, "gained_by_changes_of_spin_state_eV": 0.02, "drift_of_the_total_energy_%_of_the_kick": -1.9}], "the_slowest_flight_that_left": {"about": "In r²SCAN, after the kick of 4.817 eV. The rise, the kinetic energy and the pull are along the normal, for the centre of mass of the kicked atoms with any ligands that hung on them, less any that have broken away. Their moment is that within the PAW spheres, which hold only part of it.", "columns": ["fs", "rise_Å", "kinetic_energy_eV", "the_cell's_potential_energy_eV", "pull_back_eV_per_Å", "moment_μB"], "rows": [[10.17, 0.51, 4.33, 0.48, 1.58, 0.0], [21.81, 1.04, 3.39, 1.33, 1.79, 0.0], [34.98, 1.57, 2.53, 2.01, 1.45, 0.0], [49.89, 2.08, 1.89, 2.46, 1.11, 0.26], [66.52, 2.58, 1.45, 2.77, 0.73, 0.35], [84.66, 3.06, 1.2, 3.0, 0.24, 0.36], [103.72, 3.53, 1.03, 3.14, 0.28, 0.43]], "hardest_pull_eV_per_Å": 1.83, "at_a_rise_of_Å": 0.96, "as_Cl_comes_clear": {"angle_from_the_normal_deg": 32, "kinetic_energy_of_its_sideways_motion_eV": 0.36, "kinetic_energy_of_the_slab_eV": 0.34, "largest_move_of_an_atom_of_the_slab_Å": 0.57}}, "least_energy_of_a_particle_that_could_give_the_kick": {"about": "By the kinematics of one elastic head-on collision, from the r²SCAN threshold. They hold only for one direct hit from behind the atom, as by an electron that has crossed a thin foil, and aren't thresholds for a plasma's ions.", "an_ion_eV": {"He": 12.6, "Ne": 4.98, "Ar": 4.62, "Kr": 5.52, "Xe": 6.88}, "an_electron_keV": 69.7}, "tests_of_the_method": {"The frozen removal energy in r²SCAN on a Γ-centred 3×5 mesh": {"eV": 3.49, "difference_eV": -0.03, "difference_%": -0.8}}, "structure": {"about": "In Å, with atoms counted from 0.", "cell": [[10.07, 0.0, 0.0], [0.0, 7.121, 0.0], [0.0, 0.0, 26.0]], "symbols": ["Cu", "Cu", "Cu", "Cu", "Cu", "Cu", "Cu", "Cu", "Cu", "Cu", "Cu", "Cu", "Cu", "Cu", "Cu", "Cu", "Cu", "Cu", "Cu", "Cu", "Cu", "Cu", "Cu", "Cu", "Cu", "Cu", "Cu", "Cu", "Cu", "Cu", "Cu", "Cu", "Cu", "Cu", "Cu", "Cu", "Cu", "Cu", "Cu", "Cu", "Cu", "Cu", "Cu", "Cu", "Cu", "Cu", "Cu", "Cu", "Cu", "Cu", "Cu", "Cu", "Cu", "Cu", "Cu", "Cu", "Cu", "Cu", "Cu", "Cu", "Cu", "Cu", "Cu", "Cu", "Cl", "Cl", "Cl", "Cl", "Cl", "Cl", "Cl", "Cl"], "positions": [[1.259, 1.78, 2.0], [1.259, 5.34, 2.0], [3.776, 1.78, 2.0], [3.776, 5.34, 2.0], [6.294, 1.78, 2.0], [6.294, 5.34, 2.0], [8.811, 1.78, 2.0], [8.811, 5.34, 2.0], [2.518, 3.56, 3.259], [2.518, 0.0, 3.259], [5.035, 3.56, 3.259], [5.035, 0.0, 3.259], [7.552, 3.56, 3.259], [7.552, 0.0, 3.259], [0.0, 3.56, 3.259], [0.0, 0.0, 3.259], [3.776, 5.34, 4.518], [3.776, 1.78, 4.518], [6.294, 5.34, 4.518], [6.294, 1.78, 4.518], [8.811, 5.34, 4.518], [8.811, 1.78, 4.518], [1.259, 5.34, 4.518], [1.259, 1.78, 4.518], [5.035, -0.002, 5.813], [5.04, 3.562, 5.809], [7.549, 0.001, 5.781], [7.551, 3.56, 5.802], [0.002, -0.002, 5.776], [-0.001, 3.562, 5.799], [2.52, -0.002, 5.81], [2.519, 3.56, 5.819], [6.284, 1.795, 7.095], [6.289, 5.327, 7.113], [8.809, 1.783, 7.077], [8.806, 5.34, 7.068], [1.264, 1.79, 7.072], [1.274, 5.331, 7.101], [3.773, 1.78, 7.08], [3.778, 5.336, 7.079], [7.576, 3.558, 8.388], [7.524, 0.013, 8.291], [-0.01, 3.565, 8.348], [0.021, 0.006, 8.267], [2.521, 3.557, 8.42], [2.529, 0.003, 8.384], [5.004, 3.554, 8.395], [5.019, 0.002, 8.385], [8.798, 5.411, 9.58], [8.843, 1.755, 9.619], [1.268, 5.373, 9.59], [1.259, 1.761, 9.615], [2.488, 7.24, 11.015], [3.741, 1.774, 9.653], [6.278, 5.338, 9.615], [6.286, 1.779, 9.601], [0.418, 1.476, 11.987], [-0.011, 3.588, 10.804], [2.51, 1.698, 13.301], [2.456, 3.332, 11.092], [5.012, -0.011, 10.948], [3.761, 5.339, 9.641], [4.892, 3.562, 11.009], [7.622, 3.558, 10.926], [3.861, 6.956, 12.944], [6.359, -1.85, 11.947], [0.745, 0.759, 14.143], [3.688, 3.514, 13.101], [-1.24, 0.021, 11.163], [1.296, -1.779, 11.866], [-1.056, 3.288, 12.789], [6.263, 1.771, 11.914]], "held_atoms": [0, 1, 2, 3, 4, 5, 6, 7, 8, 9, 10, 11, 12, 13, 14, 15, 16, 17, 18, 19, 20, 21, 22, 23], "kicked_atoms": [66], "direction_of_the_kick": [0, 0, 1], "moves_of_over_0.2_Å_by_the_end_of_the_trial_at_4.817_eV": {"Cu 58": [-0.21, -0.16, 0.5], "Cl 64": [-0.29, 0.06, 0.18], "Cl 66": [0.95, 0.68, 3.84], "Cl 67": [-0.25, -0.14, 0.12], "Cl 70": [0.23, -0.34, 0.22]}}, "run_times": ["r²SCAN relaxation in VASP (72 atoms): 4,225 s on 32 vCPUs (Intel Xeon).", "single point in VASP (r²SCAN), 7 runs (71 to 72 atoms): 387 to 1,723 s each on 32 vCPUs (AMD EPYC, Intel Xeon).", "single points of a free atom or molecule in VASP, in several spin states (r²SCAN) (1 atoms): 31 s on 16 vCPUs (AMD EPYC).", "a leg of a r²SCAN trajectory in VASP, 12 runs (72 atoms): 3,232 to 21,247 s each on 32 vCPUs (AMD EPYC, Intel Xeon).", "single points in VASP (r²SCAN, r²SCAN+rVV10, PBEsol, RPBE), 2 runs (71 to 72 atoms): 399 to 411 s each on 32 vCPUs (AMD EPYC).", "single points of a free atom or molecule in VASP, in several spin states (r²SCAN, r²SCAN+rVV10, PBEsol, RPBE) (1 atoms): 41 s on 16 vCPUs (AMD EPYC).", "r²SCAN single point in VASP, with Bader's charges by critic2 (72 atoms): 695 s on 32 vCPUs (Intel Xeon)."]}